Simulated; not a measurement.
{"formula": "Ni2Mn3W(PO4)6", "space_group": "P1", "property": "band gap and magnetic moments under pressure", "method": {"name": "r²SCAN+U (U = 2.4 eV on Ni, 1.7 eV on Mn and 3 eV on W), from cells of slightly less and more volume with the shape and atoms relaxed, at 0 K", "program": "dft", "known_error": "In our tests of r²SCAN on nine mostly stiff crystals without moments, the gap's dE/d ln V was on average 1.0 eV from the measured one and its dE/dP 7 meV per GPa, though a soft crystal's error per GPa can be many times that, and those tests say nothing of a magnet's slopes."}, "notes": ["The slopes leave out spin–orbit coupling, which can change them.", "The remaining notes are on the crystal's structure and ground state.", "In our tests on oxides, the gap in r²SCAN with a U missed measured ones by 0.5 eV on average, and was about as often too wide as too narrow.", "r²SCAN+U can choose the wrong magnetic order, or give one to a crystal that really has none.", "With a U, an order of the d orbitals can distort a crystal far more than it really does."], "caution": "The crystal's structure or ground state is in some doubt; see the notes after the results.", "structure": {"cell": {"a": 8.397, "b": 8.408, "c": 8.567, "alpha": 61.15, "beta": 61.31, "gamma": 61.51}, "sites": [["Ni", "1a", 0, 0, 0], ["Ni", "1a", 0.4965, 0.509, 0.5091], ["Mn", "1a", 0.1368, 0.1466, 0.1424], ["Mn", "1a", 0.6486, 0.644, 0.6436], ["Mn", "1a", 0.856, 0.8568, 0.855], ["W", "1a", 0.3558, 0.3542, 0.3562], ["P", "1a", 0.0473, 0.7578, 0.4511], ["P", "1a", 0.2498, 0.5464, 0.9512], ["P", "1a", 0.4508, 0.0374, 0.7523], ["P", "1a", 0.5387, 0.9504, 0.2456], ["P", "1a", 0.7571, 0.45, 0.0489], ["P", "1a", 0.9405, 0.2531, 0.5522], ["O", "1a", 0.0372, 0.8039, 0.6034], ["O", "1a", 0.0622, 0.9138, 0.2549], ["O", "1a", 0.1004, 0.7379, 0.9608], ["O", "1a", 0.1098, 0.338, 0.4751], ["O", "1a", 0.182, 0.3885, 0.9949], ["O", "1a", 0.2527, 0.5908, 0.4162], ["O", "1a", 0.2544, 0.0469, 0.9015], ["O", "1a", 0.3335, 0.4756, 0.1157], ["O", "1a", 0.3818, 0.0074, 0.1718], ["O", "1a", 0.4101, 0.5624, 0.759], ["O", "1a", 0.416, 0.2446, 0.5879], ["O", "1a", 0.4672, 0.1128, 0.3355], ["O", "1a", 0.5088, 0.8859, 0.6691], ["O", "1a", 0.5478, 0.7577, 0.4025], ["O", "1a", 0.5925, 0.4102, 0.2522], ["O", "1a", 0.6022, 0.028, 0.8029], ["O", "1a", 0.6842, 0.494, 0.8991], ["O", "1a", 0.7315, 0.9631, 0.1015], ["O", "1a", 0.7479, 0.4209, 0.5681], ["O", "1a", 0.8063, 0.6024, 0.0408], ["O", "1a", 0.8929, 0.6837, 0.4951], ["O", "1a", 0.9161, 0.2512, 0.0632], ["O", "1a", 0.9515, 0.1075, 0.7426], ["O", "1a", 0.9732, 0.188, 0.4025]], "relaxed_in": "r²SCAN+U (U = 2.4 eV on Ni, 1.7 eV on Mn and 3 eV on W)", "starting_structure": "a calculated one from the Materials Project"}, "values": {"gap_slope_with_pressure_meV_per_GPa": null, "gap_slope_with_log_volume_eV": null, "least_direct_gap_slope_with_log_volume_eV": null, "log_moment_slope_with_log_volume": null, "hydrostatic_bulk_modulus_GPa": null}, "ground_state": {"method": "r²SCAN+U", "program": "dft", "energy_above_hull_meV_per_atom": 73, "band_gap_eV": 0.26, "band_gap_with_spin_orbit_eV": 0.27, "magnetic_order": "ferrimagnetic", "kind_of_order_is_decided_in_this_method": false}, "notes_on_the_results": {"notes": ["Under pressure the cell's shape doesn't follow smoothly, so the numbers that follow may be far off, and don't count as results. With 1% less and more volume (steps of 0.01 in ln V), and the shape and atoms relaxed, in the same magnetic order, the pressure changes by +1.18 and −0.97 GPa, which is a bulk modulus of 108 GPa. Each 1% of volume changes a by 0.49%, b by 0.39% and c by 0.41%, and the angles too. The r²SCAN+U gap changes by +21 meV when squeezed and by −27 meV when stretched. Those make no single slope. The squeezed side alone gives a dE/d ln V of −2.12 eV and the stretched side −2.72, and neither counts as a result. The least direct gap changes by +19 meV when squeezed and by −22 meV when stretched, so its dE/d ln V is −2.06 eV and its dE/dP is 19.1 meV per GPa. The integral of the spin density's size, which is 0.48 μB per atom, changes by −0.07% when squeezed and by −0.03% when stretched, so d ln m/d ln V is 0.02. The net moment doesn't change.", "The remaining notes are on the crystal's structure and ground state.", "The crystal's relaxation began in space group R3 with 36 atoms in the primitive cell, and didn't keep that symmetry.", "The magnetic order is undecided, since the lowest states are too close to rank with confidence.", "The ground state's band edges weren't searched for again with spin–orbit coupling, so its gap with that may be too wide."]}, "run_times": {"this_property": ["r²SCAN+U relaxation in a fixed cell, 11 runs (36 atoms, 5×5×5 k-mesh, spin-polarised): from 5.7 min (6 steps) to 14 min (11 steps) on 16 vCPUs (AMD EPYC), summing to 1.8 h.", "r²SCAN+U single point with band energies, 3 runs (36 atoms, 5×5×5 k-mesh, spin-polarised): from 4.0 min (bands at 201 k-points) to 6.7 min (bands at 233 k-points) on 16 vCPUs (AMD EPYC), summing to 15 min.", "Together these used 33 vCPU-hours."]}}